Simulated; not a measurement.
{"formula": "GeOSe", "space_group": "I2_12_12_1", "property": "spin–orbit splittings at the band edges", "method": {"name": "r²SCAN with spin–orbit coupling", "program": "dft", "known_error": "In our tests on 11 semiconductors with no atom heavier than tellurium, r²SCAN's split-off energies were typically 5% under the measured ones (in Carrier and Wei, arXiv:cond-mat/0403409), while its gaps are usually too narrow, and its spin splittings have had only one test against measurement (Sakano et al., arXiv:1205.3005)."}, "notes": ["The bands, and so the gap, were made self-consistent with spin–orbit coupling, with no atom moved.", "Coordinates of k are in the reciprocal axes of the conventional cell.", "The remaining notes are on the crystal's structure and ground state.", "The gap in r²SCAN is typically 20 to 30% too narrow, by our tests."], "values": {"r²SCAN_gap_without_the_coupling_eV": 1.86, "r²SCAN_gap_with_the_coupling_eV": 1.86, "valence_top_at": "near k = (0, 0.03, 1)", "conduction_bottom_at": "Γ", "valence_spin_splitting_meV": 8, "valence_spin_splitting_coefficient_α_eV_Å": 0.15, "conduction_spin_splitting_meV": 0, "conduction_spin_splitting_coefficient_α_eV_Å": 0.08}, "structure": {"cell": {"a": 4.954, "b": 6.186, "c": 8.717}, "sites": [["Ge", "4c", 0, 0.25, 0.1164], ["O", "4b", 0.25, 0.3751, 0], ["Se", "4a", 0.2657, 0, 0.25]], "relaxed_in": "r²SCAN", "starting_structure": "a calculated one from the Alexandria database"}, "ground_state": {"method": "r²SCAN", "program": "dft", "energy_above_hull_meV_per_atom": 123, "magnetic_order": "none"}, "notes_on_the_results": {"notes": ["Without the coupling, neither edge is a threefold level that lies clear of the other bands, so no split-off energy is given.", "Spins at the valence edge: the band's two branches lie 8.3 meV apart. The edge lies 0.028 Å⁻¹ from the zone-boundary point k = (0, 0, 1), where time reversal makes them meet, and under 1 meV higher than the band there. Near that point they part by 2αk, with a linear coefficient α of 0.15 eV Å along [0 1 0], 0.09 along [1 0 0], and under 0.05 at right angles to both. The spins point towards the point or away from it, in a radial pattern, one way where k lies along [0 1 0] and the other way where it lies across that. Their component along any one axis makes up at most 68% of their squared length, with each direction of k weighted by its splitting squared. Rashba's pattern makes up 0% of the spins' squared length, with the same weights.", "Spins at the conduction edge: the band's two branches lie within 1 meV of each other. Near Γ they part by 2αk, with a linear coefficient α of 0.08 eV Å across [1 0 0] and next to nothing along it. The spins turn the opposite way to k as k goes round the point, in Dresselhaus's pattern. Their component along any one axis makes up at most 53% of their squared length, with each direction of k weighted by its splitting squared. Rashba's pattern makes up 0% of the spins' squared length, with the same weights.", "The remaining notes are on the crystal's structure and ground state.", "Another structure of this formula, one from Alexandria in space group P2_1/c, whose strongest bonds, judged by their lengths, form layers, lies 50 meV per atom below the crystal."]}, "run_times": {"this_property": ["r²SCAN+SOC single point with band energies (6 atoms, 72 k-points, with a search for the band edges over many further k-points): 6 s on 16 vCPUs (AMD EPYC)."]}}